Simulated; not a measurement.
{"formula": "Ti", "space_group": "P6_3/mmc", "property": "the bulk modulus, at the volume where the RPA's energy is least", "method": {"name": "the RPA on the bulk modulus, starting from the crystal as relaxed in r²SCAN", "program": "VASP 6.6.1; our DFT code", "by_quantity": ["bulk modulus: RPA"], "in_general": "Exact exchange plus correlation in the random-phase approximation (RPA), on r²SCAN's orbitals, at five volumes, without vibrations. The ground state's own method gives the curve's shape. Against measurements listed by Goldzak et al. (2022) and Levämäki et al. (2014), it missed on average by 2% for seven simple insulators, 4% for ten nonmagnetic transition metals and 7% for five soft metals. r²SCAN missed by 3, 8 and 6%. VASP gives the exchange and correlation energies, or our DFT code for a soft metal, and in a check the other repeats them. Our own scripts choose the cells, combine and extrapolate the runs, and fit the curve.", "caveats": ["The error is judged from the energies' scatter and their changes with the settings, and from the error of the volume, on which a modulus depends steeply. It leaves out the RPA's own error."]}, "notes": ["The error is judged from the energies' scatter and their changes with the settings, and from the error of the volume, on which a modulus depends steeply. It leaves out the RPA's own error. The calculations went as far as 196 k-points."], "structure": {"cell": {"a": 2.936, "c": 4.638}, "sites": [["Ti", "2c", "1/3", "2/3", 0.25]], "relaxed_in": "r²SCAN", "starting_structure": "a measured one from the Crystallography Open Database"}, "values": {"bulk_modulus_by_the_RPA_in_GPa": 113}, "notes_on_the_results": {"notes": ["VASP calculated the energy by the RPA, with exact exchange, on r²SCAN's orbitals, at 14.17, 15.66, 17.30, 19.12 and 21.14 Å³ per atom. The cell's shape changes as it does under a slight pressure in r²SCAN.", "Bulk modulus by the RPA: 113 ± 9 GPa, at zero pressure and without vibrations. That is at 17.64 Å³ per atom, where its energy is least.", "From the same cells r²SCAN gives 117 GPa, at its own 17.30 Å³ per atom, and 110 at the RPA's volume. The two methods' own moduli differ by no more than the error, so this doesn't settle which is the larger.", "At those volumes the RPA's energy lies 328, 89, 0, 33 and 182 meV per atom above the lowest of them, and r²SCAN's figures are 278, 66, 0, 61 and 229.", "r²SCAN's curve is scaled and tilted to fit the RPA's energies, which scatter about it by 2.1 meV per atom. The symmetry is kept, so nothing here tests whether the crystal is stable."], "on_the_method": {"uncertainty_of_the_calculation": {"bulk modulus": "9 GPa"}}}, "run_times": {"this_calculation": ["Our DFT code, r²SCAN relaxation in a fixed cell, 7 runs (2 atoms, 7,406 k-points, 1 step): 5 to 10 s each on 4 vCPUs, summing to 56 s."]}}